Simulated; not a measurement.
{"molecule": "HfH2F2", "what": "How difluorodihydridohafnium ionises, takes up an electron and breaks into ions, in the gas", "formula": "H2F2Hf", "about": "Each species is calculated as one molecule in vacuum, in its lowest form found. Molecules are chosen to fill series, and some have never been made.", "series": ["The ions of MH2F2, in the gas", "The ions of HfF2X2, in the gas", "The ions of HfH2X2, in the gas", "The ions of HfHₙF2, in the gas", "The ions of HfH₄₋ₙFₙ, in the gas", "The ions of HfH2Fₙ, in the gas", "Ions by the loss of H from MH2F2, in the gas", "Ions by the loss of X from HfF2X2, in the gas", "Ions by the loss of H from HfH2X2, in the gas", "Ions by the loss of H from HfH₄₋ₙFₙ, in the gas", "Ions by the loss of H from HfH2Fₙ, in the gas", "Ions by the loss of F from MH2F2, in the gas", "Ions by the loss of F from HfF2X2, in the gas", "Ions by the loss of X from HfH2X2, in the gas", "Ions by the loss of F from HfHₙF2, in the gas", "Ions by the loss of F from HfH₄₋ₙFₙ, in the gas"], "method": {"program": "PySCF 2.15.1, with density fitting. Our own code converges most of its orbitals, by direct minimisation, moves the atoms, and does some of its sums in a faster order.", "structures": "Relaxed in ωB97X-D3(BJ) and def2-TZVP (def2-SVP on C and H past 12 atoms), with core potentials beyond Kr, and with diffuse s and p functions for an anion. Differences of its forces gave the harmonic vibrations. Hirshfeld's charges and spins rest on spherical, spin-restricted Hartree–Fock atoms in their ground configurations, with fractional fillings.", "search": "A neutral's shapes, conformers and spins were searched with the learned potential OrbMol-v2, and then with DFT. Each ion was relaxed in its likely spins, first in def2-SVP, from the neutral's structure, from forms that the potential proposed and, with up to 8 atoms, from stretched and bent ones. It's the lowest form that any start reached, even if its bonds changed. Other isomers weren't searched for, and may lie lower.", "energies": "Differences of single points on those structures, with all electrons and scalar relativity (X2C), in x2c-TZVPPall with diffuse s, p and d functions (on H, x2c-TZVPall with a diffuse s). Each electronic state is the lowest found in ωB97X-D3(BJ), and the other methods start from it. Open shells are unrestricted, and so is a singlet where that was found to lower it. The main method is ωB97M-V, whose VV10 term is added after convergence, and B2GP-PLYP is a double hybrid. Each species has the spin that is lowest in ωB97M-V, unless all three other functionals put another lower. PBE0, and r²SCAN more so, tend to spread a hole or an extra electron too widely, which makes such ions too stable. An anion counts only if it holds its electron, in ωB97M-V and at its own structure, since the energy of one that doesn't depends on the basis.", "CCSD(T)": "On BHandHLYP's determinant of the same state, in x2c-QZVPPall with diffuse s to f functions (on H, x2c-TZVPPall with diffuse s and p). The empty orbitals are cut to the natural ones with fillings over about 10⁻⁴, and MP2 adds the rest. The valence is correlated, with the outer core of groups 1 to 12 and the filled d shell of groups 13 and 14. It isn't extrapolated to a complete basis.", "shared_terms": "Every method's value includes the same spin–orbit shift, from two-component X2C with Boettger's screening, in a split-valence basis, with 30% exact and 70% non-collinear Slater exchange, whose spin part is scaled where a transition metal's spin would otherwise change. In tests that scaling itself lowered a state by up to 0.14 eV (2% of an ionisation energy), and which states had it isn't recorded. The shift can also miss much of a degenerate level's lowering, which matters most in small radicals of heavy metals. Adiabatic values and thresholds are for 0 K, with the same unscaled zero-point energies. Vertical ones have none. An affinity is positive where the anion lies below the neutral."}, "checks_against_measurements": ["On 24 measured vertical ionisation energies of transition metals' compounds (d⁰ and d¹⁰ halides and oxides, metallocenes and two carbonyls), ωB97M-V is off by a mean of 0.22 eV (2.3%), which passes the limit of 5% that was set beforehand, as do its trends. It had no case like this one, so this counts as unchecked.", "On 23 measured adiabatic ionisation energies of transition metals' compounds (small oxides, carbonyls, Cp compounds and three monofluorides), ωB97M-V is off by a mean of 0.22 eV (2.9%), which passes the limit of 5% that was set beforehand, as do its trends. It had no case like this one, so this counts as unchecked.", "On 36 measured adiabatic electron affinities of transition metals' compounds (mostly oxides and carbonyls, with only two halides), ωB97M-V is off by a mean of 0.20 eV (9.8%), which passes the limit of 12% that was set beforehand, as do its trends. It had no case like this one, so this counts as unchecked.", "On 14 measured vertical detachment energies (two thirds of them of metal halides' closed-shell anions), ωB97M-V is off by a mean of 0.13 eV (2.7%), but that is too few to judge. It gave no value for 1 more. Its mean signed error is -2.0%, and its largest is 0.22 eV. Its differences between related molecules are 17% off, and 5 of the 5 that are clearly not zero have the right sign. The other methods' mean errors are PBE0-D3(BJ) 11.1% on 14, r²SCAN-D4 15.0% on 14, B2GP-PLYP-D3(BJ) 5.4% on 14, CCSD(T) 1.2% on 14.", "On 16 measured thresholds of dissociative ionisation (of halomethanes, three hydrides and three carbonyls), ωB97M-V is off by a mean of 0.25 eV (2.1%), which passes the limit of 3% that was set beforehand, as do its trends. It had no case like this one, so this counts as unchecked.", "Vertical affinities and the other thresholds have no check of their own."], "check_of_the_search": "120 of these molecules, of up to 25 atoms, were drawn at random and calculated again from other starts, with twice the search. Of 63 main-group ones, 59 kept their ionisation energies and adiabatic affinity within 0.05 eV (about 0.5% of an ionisation energy), and in 1 a value changed by over 0.2 eV or only one search found the ion. Of 57 with a transition metal, 54 kept their ionisation energies and adiabatic affinity within 0.05 eV (about 0.5% of an ionisation energy), and in none a value changed by over 0.2 eV or only one search found the ion.", "check_in_a_second_code": "Psi4 1.11 repeated ωB97M-V's single points for 56 small molecules drawn at random, from its own first guess and with no search for the electronic state. Of 99 adiabatic ionisation energies and affinities, 88 agree within 0.02 eV (about 0.2% of an ionisation energy, or 1% of an affinity), and 9 differ by over 0.1 eV. In 8 of those Psi4's total energies are the higher, as they would be if it stopped in a higher state. The median difference is 0.3 meV. ", "doubts": ["Some of these results are doubtful; see the notes after them."], "ionisation": {"vertical_ionisation_energy": {"eV": {"ωB97M-V": 11.42, "PBE0-D3(BJ)": 11.16, "r²SCAN-D4": 11.03, "B2GP-PLYP-D3(BJ)": 11.3, "CCSD(T)": 11.41}, "agreement": "They agree on its sign, and span 0.39 eV (3% of ωB97M-V's).", "of_which_eV": {"spin–orbit": 0.01}}, "adiabatic_ionisation_energy": {"the_ion_is": "rearranged", "eV": {"ωB97M-V": 9.42, "PBE0-D3(BJ)": 9.27, "r²SCAN-D4": 9.2, "B2GP-PLYP-D3(BJ)": 9.27, "CCSD(T)": 9.33}, "agreement": "They agree on its sign, and span 0.22 eV (2% of ωB97M-V's).", "of_which_eV": {"zero-point": 0.03, "spin–orbit": 0.0}}, "the_ion's_relaxation_from_the_neutral's_structure_in_ωB97M-V_eV": -2.02, "the_orbital_that_is_emptied_in_ωB97M-V": {"percent_on": {"H 1s": 68, "Hf 5d": 24, "beyond the free atoms' filled and partly filled shells": 5}, "rms_radius_Å": 1.7, "without_that_electron_it_is_a": "doublet"}, "notes": ["HfH2F2⁺ has 1 new H–H contact at a bonding distance (0.76 Å).", "A spectrum is unlikely to show the adiabatic value, since that form is so unlike the neutral, and a barrier may lie between them.", "In the search's def2-SVP, the lowest form with the neutral's bonds is a doublet 1.7 eV higher, which may not be a minimum."]}, "attachment": {"vertical_electron_affinity": {"eV": {"ωB97M-V": 0.15, "PBE0-D3(BJ)": 0.27, "r²SCAN-D4": 0.31, "B2GP-PLYP-D3(BJ)": 0.1, "CCSD(T)": 0.12}, "agreement": "They agree on its sign, and span 0.21 eV (140% of ωB97M-V's).", "of_which_eV": {"spin–orbit": 0.01}}, "adiabatic_electron_affinity": {"eV": {"ωB97M-V": 0.31, "PBE0-D3(BJ)": 0.36, "r²SCAN-D4": 0.4, "B2GP-PLYP-D3(BJ)": 0.27, "CCSD(T)": 0.33}, "agreement": "They agree on its sign, and span 0.13 eV (42% of ωB97M-V's).", "of_which_eV": {"zero-point": 0.07, "spin–orbit": -0.03}}, "anion's_vertical_detachment_energy": {"eV": {"ωB97M-V": 1.02, "PBE0-D3(BJ)": 1.09, "r²SCAN-D4": 1.14, "B2GP-PLYP-D3(BJ)": 0.97, "CCSD(T)": 0.97}, "agreement": "They agree on its sign, and span 0.17 eV (17% of ωB97M-V's).", "of_which_eV": {"spin–orbit": 0.01}}, "the_ion's_relaxation_from_the_neutral's_structure_in_ωB97M-V_eV": -0.13, "the_extra_electron's_orbital_in_the_relaxed_anion_in_ωB97M-V": {"percent_on": {"Hf 5d": 73, "Hf 6s": 14, "beyond the free atoms' filled and partly filled shells": 11}, "rms_radius_Å": 1.8, "without_that_electron_it_is_a": "singlet"}}, "breaking": {"a_threshold_is": "The least energy that an electron has to bring, for two parts at rest in their lowest forms. An ion can appear later than that, since no barrier or rate of breaking is calculated, and attachment happens only at the molecule's resonances, which aren't calculated either. A negative threshold means that the step gives out energy. To break a bond into neutrals or an ion pair, an electron usually has to excite the molecule first, which can take several eV more than the energy given. Only the breaks that are listed were calculated, and another, such as one within a ligand or the loss of H2 or HX, may need less.", "breaks": [{"parts": [{"species": "HfHF2", "name": "difluorohydridohafnium", "spins": {"HfHF2": "doublet", "HfHF2⁺": "singlet", "HfHF2⁻": "singlet"}, "in_ωB97M-V_eV": {"adiabatic ionisation energy": 7.66, "adiabatic electron affinity": 0.86}}, {"species": "H", "name": "hydrogen atom", "spins": {"H": "doublet", "H⁺": "singlet", "H⁻": "singlet"}, "in_ωB97M-V_eV": {"adiabatic ionisation energy": 13.45, "adiabatic electron affinity": 0.76}}], "thresholds": [{"bond dissociation energy at 0 K": "HfH2F2 → HfHF2 + H", "eV": {"ωB97M-V": 3.46, "PBE0-D3(BJ)": 3.29, "r²SCAN-D4": 3.32, "B2GP-PLYP-D3(BJ)": 3.36, "CCSD(T)": 3.43}, "agreement": "They agree on its sign, and span 0.17 eV (5% of ωB97M-V's).", "of_which_eV": {"zero-point": -0.21, "spin–orbit": 0.02}}, {"dissociative ionisation": "e⁻ + HfH2F2 → HfHF2⁺ + H + 2 e⁻", "eV": {"ωB97M-V": 11.12, "PBE0-D3(BJ)": 10.99, "r²SCAN-D4": 11.04, "B2GP-PLYP-D3(BJ)": 11.05, "CCSD(T)": 11.11}, "agreement": "They agree on its sign, and span 0.13 eV (1% of ωB97M-V's).", "of_which_eV": {"zero-point": -0.16, "spin–orbit": -0.01}, "dissociation_energy_of_HfH2F2⁺_into_these_in_ωB97M-V_eV": 1.7}, {"dissociative ionisation": "e⁻ + HfH2F2 → HfHF2 + H⁺ + 2 e⁻", "eV": {"ωB97M-V": 16.91, "PBE0-D3(BJ)": 16.93, "r²SCAN-D4": 16.93, "B2GP-PLYP-D3(BJ)": 16.93, "CCSD(T)": 17.03}, "agreement": "They agree on its sign, and span 0.12 eV (1% of ωB97M-V's).", "of_which_eV": {"zero-point": -0.21, "spin–orbit": 0.02}, "dissociation_energy_of_HfH2F2⁺_into_these_in_ωB97M-V_eV": 7.5}, {"dissociative attachment": "e⁻ + HfH2F2 → HfHF2⁻ + H", "eV": {"ωB97M-V": 2.6, "PBE0-D3(BJ)": 2.5, "r²SCAN-D4": 2.59, "B2GP-PLYP-D3(BJ)": 2.48, "CCSD(T)": 2.43}, "agreement": "They agree on its sign, and span 0.17 eV (7% of ωB97M-V's).", "of_which_eV": {"zero-point": -0.24, "spin–orbit": 0.02}, "dissociation_energy_of_HfH2F2⁻_into_these_in_ωB97M-V_eV": 2.92}, {"dissociative attachment": "e⁻ + HfH2F2 → HfHF2 + H⁻", "eV": {"ωB97M-V": 2.7, "PBE0-D3(BJ)": 2.71, "r²SCAN-D4": 2.64, "B2GP-PLYP-D3(BJ)": 2.85, "CCSD(T)": 2.71}, "agreement": "They agree on its sign, and span 0.21 eV (8% of ωB97M-V's).", "of_which_eV": {"zero-point": -0.21, "spin–orbit": 0.02}, "dissociation_energy_of_HfH2F2⁻_into_these_in_ωB97M-V_eV": 3.01}, {"ion pair": "e⁻ + HfH2F2 → HfHF2⁺ + H⁻ + e⁻", "eV": {"ωB97M-V": 10.36, "PBE0-D3(BJ)": 10.4, "r²SCAN-D4": 10.36, "B2GP-PLYP-D3(BJ)": 10.54, "CCSD(T)": 10.39}, "agreement": "They agree on its sign, and span 0.18 eV (2% of ωB97M-V's).", "of_which_eV": {"zero-point": -0.16, "spin–orbit": -0.01}}]}, {"parts": [{"species": "HfH2F", "name": "fluorodihydridohafnium", "spins": {"HfH2F": "doublet", "HfH2F⁺": "singlet", "HfH2F⁻": "singlet"}, "in_ωB97M-V_eV": {"adiabatic ionisation energy": 7.43, "adiabatic electron affinity": 0.62}}, {"species": "F", "name": "fluorine atom", "spins": {"F": "doublet", "F⁺": "triplet", "F⁻": "singlet"}, "in_ωB97M-V_eV": {"adiabatic ionisation energy": 17.43, "adiabatic electron affinity": 3.34}}], "thresholds": [{"bond dissociation energy at 0 K": "HfH2F2 → HfH2F + F", "eV": {"ωB97M-V": 7.25, "PBE0-D3(BJ)": 7.1, "r²SCAN-D4": 7.24, "B2GP-PLYP-D3(BJ)": 7.26, "CCSD(T)": 7.28}, "agreement": "They agree on its sign, and span 0.18 eV (2% of ωB97M-V's).", "of_which_eV": {"zero-point": -0.13, "spin–orbit": 0.02}}, {"dissociative ionisation": "e⁻ + HfH2F2 → HfH2F⁺ + F + 2 e⁻", "eV": {"ωB97M-V": 14.68, "PBE0-D3(BJ)": 14.55, "r²SCAN-D4": 14.75, "B2GP-PLYP-D3(BJ)": 14.7, "CCSD(T)": 14.72}, "agreement": "They agree on its sign, and span 0.20 eV (1% of ωB97M-V's).", "of_which_eV": {"zero-point": -0.06, "spin–orbit": 0.02}, "dissociation_energy_of_HfH2F2⁺_into_these_in_ωB97M-V_eV": 5.26}, {"dissociative ionisation": "e⁻ + HfH2F2 → HfH2F + F⁺ + 2 e⁻", "eV": {"ωB97M-V": 24.68, "PBE0-D3(BJ)": 24.53, "r²SCAN-D4": 24.77, "B2GP-PLYP-D3(BJ)": 24.63, "CCSD(T)": 24.6}, "agreement": "They agree on its sign, and span 0.24 eV (1% of ωB97M-V's).", "of_which_eV": {"zero-point": -0.13, "spin–orbit": 0.03}, "dissociation_energy_of_HfH2F2⁺_into_these_in_ωB97M-V_eV": 15.26}, {"dissociative attachment": "e⁻ + HfH2F2 → HfH2F⁻ + F", "eV": {"ωB97M-V": 6.64, "PBE0-D3(BJ)": 6.54, "r²SCAN-D4": 6.63, "B2GP-PLYP-D3(BJ)": 6.64, "CCSD(T)": 6.53}, "agreement": "They agree on its sign, and span 0.11 eV (2% of ωB97M-V's).", "of_which_eV": {"zero-point": -0.17, "spin–orbit": 0.02}, "dissociation_energy_of_HfH2F2⁻_into_these_in_ωB97M-V_eV": 6.95}, {"dissociative attachment": "e⁻ + HfH2F2 → HfH2F + F⁻", "eV": {"ωB97M-V": 3.92, "PBE0-D3(BJ)": 3.88, "r²SCAN-D4": 3.96, "B2GP-PLYP-D3(BJ)": 3.9, "CCSD(T)": 3.93}, "agreement": "They agree on its sign, and span 0.08 eV (2% of ωB97M-V's).", "of_which_eV": {"zero-point": -0.13, "spin–orbit": 0.03}, "dissociation_energy_of_HfH2F2⁻_into_these_in_ωB97M-V_eV": 4.23}, {"ion pair": "e⁻ + HfH2F2 → HfH2F⁺ + F⁻ + e⁻", "eV": {"ωB97M-V": 11.34, "PBE0-D3(BJ)": 11.33, "r²SCAN-D4": 11.47, "B2GP-PLYP-D3(BJ)": 11.35, "CCSD(T)": 11.37}, "agreement": "They agree on its sign, and span 0.14 eV (1% of ωB97M-V's).", "of_which_eV": {"zero-point": -0.06, "spin–orbit": 0.02}}]}], "notes": ["In ωB97M-V the lowest dissociative ionisation here is e⁻ + HfH2F2 → HfHF2⁺ + H + 2 e⁻, at 11.12 eV. It's the lowest in the other methods too.", "In ωB97M-V the lowest dissociative attachment here is e⁻ + HfH2F2 → HfHF2⁻ + H, at 2.60 eV. It's the lowest in the other methods too."]}, "structures": [{"species": "HfH2F2", "spin": "singlet", "starts_relaxed": {"by the learned potential": 16, "by DFT": 5}, "in_ωB97X-D3(BJ)": {"parts": [{"part": "Hf", "count": 1, "Hirshfeld_charge_e": 0.87}, {"part": "H", "count": 2, "distances_Å": {"Hf–H": 1.849}, "Hirshfeld_charge_e": -0.18}, {"part": "F", "count": 2, "distances_Å": {"Hf–F": 1.894}, "Hirshfeld_charge_e": -0.26}], "angles_degrees": {"F–Hf–F": [113], "F–Hf–H": [108, 109], "H–Hf–H": [109]}, "zero_point_energy_eV": 0.436, "harmonic_wavenumbers_cm⁻¹": "158 318 516 524 617 682 687 1751 1784", "atoms_Å": "Hf 0.000 0.000 0.000; H 0.375 -1.725 -0.550; H -1.822 0.181 0.256; F 0.543 1.202 -1.360; F 0.873 0.311 1.652"}}, {"species": "HfH2F2⁺", "spin": "doublet", "⟨S²⟩_in_ωB97M-V": 0.75, "starts_relaxed": {"by the learned potential": 22, "by DFT": 10}, "in_ωB97X-D3(BJ)": {"parts": [{"part": "Hf", "count": 1, "Hirshfeld_charge_e": 1.17, "Hirshfeld_spin": 0.96}, {"part": "H", "count": 1, "distances_Å": {"Hf–H": 2.401}, "Hirshfeld_charge_e": 0.11, "Hirshfeld_spin": 0.01}, {"part": "H", "count": 1, "distances_Å": {"Hf–H": 2.429}, "Hirshfeld_charge_e": 0.11, "Hirshfeld_spin": 0.01}, {"part": "F", "count": 2, "distances_Å": {"Hf–F": 1.844}, "Hirshfeld_charge_e": -0.19, "Hirshfeld_spin": 0.01}], "angles_degrees": {"F–Hf–F": [112], "F–Hf–H": [120, 123, 125], "H–Hf–H": [18]}, "zero_point_energy_eV": 0.463, "harmonic_wavenumbers_cm⁻¹": "41 110 131 158 582 720 737 777 4214", "atoms_Å": "Hf 0.000 0.000 0.000; H -2.211 -0.933 -0.062; H -2.408 -0.247 0.197; F 0.836 0.495 -1.568; F 1.213 -0.381 1.336"}}, {"species": "HfH2F2⁻", "spin": "doublet", "⟨S²⟩_in_ωB97M-V": 0.75, "starts_relaxed": {"by the learned potential": 22, "by DFT": 9}, "in_ωB97X-D3(BJ)": {"parts": [{"part": "Hf", "count": 1, "Hirshfeld_charge_e": 0.22, "Hirshfeld_spin": 0.91}, {"part": "H", "count": 2, "distances_Å": {"Hf–H": 1.925}, "Hirshfeld_charge_e": -0.26, "Hirshfeld_spin": 0.03}, {"part": "F", "count": 2, "distances_Å": {"Hf–F": 1.97}, "Hirshfeld_charge_e": -0.35, "Hirshfeld_spin": 0.02}], "angles_degrees": {"F–Hf–F": [131], "F–Hf–H": [99], "H–Hf–H": [136]}, "zero_point_energy_eV": 0.362, "harmonic_wavenumbers_cm⁻¹": "74 254 447 458 528 529 573 1452 1524", "atoms_Å": "Hf 0.000 0.000 0.000; H 0.802 -1.653 -0.575; H -1.786 0.617 0.365; F 0.381 1.095 -1.592; F 0.723 0.069 1.831"}}], "notes_on_the_results": {"doubts": ["HfH2F keeps 1 imaginary mode, of up to 115i cm⁻¹, which pushing the atoms that way didn't remove.", "In the reference determinant of CCSD(T), HfH2F⁻ is a mixture of spins (⟨S²⟩ is 0.33, against 0.00 for a pure singlet), which makes CCSD(T) less sure."]}, "run_times": ["search over shapes, conformers and spins, with the learned potential OrbMol-v2, 3 runs (4 to 5 atoms): 11 to 16 s each on 4 vCPUs (AMD EPYC).", "ωB97X-D3(BJ) relaxations of a neutral species, with its vibrations, and its single points in four functionals and with spin–orbit coupling, and its ions at that structure, its Hartree–Fock orbitals and its dipole in small fields, in PySCF, 5 runs (1 to 5 atoms): 6 to 409 s each on 4 vCPUs (AMD EPYC).", "CCSD(T) in a quadruple-zeta basis, in PySCF, 15 runs (4 to 5 atoms): 50 to 381 s each on 8 vCPUs (AMD EPYC, Intel Xeon).", "search over the ions' shapes, conformers and spins, with the learned potential OrbMol-v2, 3 runs (4 to 5 atoms): 21 to 24 s each on 4 vCPUs (AMD EPYC).", "ωB97X-D3(BJ) relaxations of a cation, with its vibrations, and its single points in four functionals and with spin–orbit coupling, in PySCF, 5 runs (1 to 5 atoms): 4 to 389 s each on 4 vCPUs (AMD EPYC).", "ωB97X-D3(BJ) relaxations of an anion, with its vibrations, and its single points in four functionals and with spin–orbit coupling, in PySCF, 5 runs (1 to 5 atoms): 4 to 363 s each on 4 vCPUs (AMD EPYC).", "CCSD(T) in a quadruple-zeta basis, in PySCF, 6 runs (1 atoms): 4 to 8 s each on 4 vCPUs (AMD EPYC)."]}